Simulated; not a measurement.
{"formula": "ZnAl2TeSe3", "space_group": "P1", "property": "band gap", "method": {"name": "HSE06, without phonons or spin–orbit coupling, but for the values that name the coupling", "program": "dft", "known_error": "In our tests on 150 semiconductors to which it gave 1 to 4 eV, HSE06 missed the measured gap by 0.3 eV on average, and was up to about 1 eV too narrow in ionic ones."}, "notes": ["HSE06's band edges were sought on its k-mesh, at points where the ground state's bands lie at or near their edges, and where its own levels pointed to a narrower gap. So a place that symmetry doesn't fix is usually taken from those bands, and is only rough.", "The change that spin–orbit coupling makes to the gap is from HSE06 made self-consistent with it.", "In our tests on 16 gaps under 4 eV, HSE06 with the coupling was 0.2 eV narrower than measured on average, and it can be 1 eV narrower in an ionic crystal.", "Coordinates of k are in the reciprocal axes of the conventional cell."], "values": {"band_gap_eV": 2.82, "gap_type": "indirect, but nearly direct", "valence_top_at": "near k = (−0.36, 0.36, 0.02)", "conduction_bottom_at": "Γ", "least_direct_gap_eV": 2.84, "least_direct_gap_at": "Γ", "band_gap_with_spin_orbit_eV": 2.71, "gap_type_with_spin_orbit": "direct, or nearly so", "least_direct_gap_with_spin_orbit_eV": 2.71}, "structure": {"cell": {"a": 5.656, "b": 5.677, "c": 6.763, "alpha": 113.44, "beta": 113.76, "gamma": 91.06}, "sites": [["Zn", "1a", 0, 0, 0], ["Al", "1a", 0.2241, 0.7376, 0.4853], ["Al", "1a", 0.4845, 0.5175, 0.0025], ["Te", "1a", 0.618, 0.1393, 0.7199], ["Se", "1a", 0.1069, 0.6142, 0.7402], ["Se", "1a", 0.377, 0.3851, 0.2583], ["Se", "1a", 0.8605, 0.882, 0.2575]], "relaxed_in": "r²SCAN+rVV10", "starting_structure": "a calculated one from the Open Quantum Materials Database"}, "ground_state": {"method": "r²SCAN+rVV10", "program": "dft", "energy_above_hull_meV_per_atom": 14, "band_gap_eV": 2.39, "band_gap_with_spin_orbit_eV": 2.3, "magnetic_order": "none"}, "run_times": {"this_property": ["HSE06 single point with band energies, 2 runs (7 atoms, bands at 1 k-point): 15 s (3×3×3 k-mesh) and 33 s (4×4×4 k-mesh) on 16 vCPUs (AMD EPYC).", "HSE06+SOC single point with band energies (7 atoms, 3×3×3 k-mesh, bands at 1 k-point): 2.9 min on 16 vCPUs (AMD EPYC).", "Together these used 59 vCPU-minutes."]}}